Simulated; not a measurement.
{"formula": "RhIr2Te6", "space_group": "C2/m", "property": "Mössbauer parameters", "of": {"nucleus": "193Ir"}, "method": {"name": "r²SCAN", "program": "dft", "known_error": "These runs use's own PAW data, which differ from the ground state's."}, "notes": ["Spin–orbit coupling is left out, which can move the gradients at and beside Ir and Te. In our tests it moved some heavy elements' by next to nothing, and Bi's in Bi₂Se₃ by over half."], "structure": {"cell": {"a": 20.03, "b": 4.027, "c": 5.412, "beta": 90.28}, "sites": [["Rh", "2a", 0, 0, 0], ["Ir", "4i", 0.3407, 0, 0.5064], ["Te", "4i", 0.1205, 0, 0.2114], ["Te", "4i", 0.2184, 0, 0.7371], ["Te", "4i", 0.4561, 0, 0.2814]], "relaxed_in": "r²SCAN", "starting_structure": "a calculated one, made by putting other elements into a structure from the Materials Project or the Crystallography Open Database and relaxing it with the learned potential PET-OMat"}, "values": {"sites": {"Ir": {"isomer_shift_mm_per_s": -0.63, "quadrupole_splitting_mm_per_s": -1.72, "Vzz_1e21_V_per_m2": -10.4, "asymmetry": 0.67, "Vzz_axis": "along b"}}}, "ground_state": {"method": "r²SCAN", "program": "dft", "energy_above_hull_meV_per_atom": 2, "magnetic_order": "none"}, "notes_on_the_results": {"notes": ["The parameters are for atoms at rest. Velocities are for the γ ray of 73 keV. The splitting has the sign of eQVzz, for the ground level's tabulated quadrupole moment Q of +751 mb (Stone, IAEA, INDC(NDS)-0833, 2021).", "By Löwdin's projections in the DFT code, Ir's d orbitals hold 8.14 electrons, and dxy + dx²−y² − (dxz + dyz)/2 − dz² is +0.02, with z along the axis of Vzz. These counts move charge from anions to cations, so they compare only between sites with like neighbours, and to about 0.03 electron. A positive imbalance makes Vzz more positive, but uneven p orbitals, which aren't counted, often outweigh it.", "The isomer shift is against Ir metal, from the density at the nucleus by a straight line that is fitted to the measured shifts of 7 sites. So few sites make the known error itself unsure, and five of them are complex ions, which we calculated in salts of our own choice."]}, "run_times": {"this_property": ["r²SCAN single point with electric field gradients (9 atoms, 1,760 k-points): 86 s on 16 vCPUs (Intel Xeon).", "r²SCAN single point with electric field gradients on a coarser k-mesh as a check (9 atoms, 960 k-points): 2.5 min on 4 vCPUs (Intel Xeon).", "r²SCAN single point (9 atoms, 400 k-points): 14 s on 16 vCPUs (AMD EPYC).", "Together these used 37 vCPU-minutes."]}}